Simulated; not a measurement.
{"formula": "S", "space_group": "R-3", "property": "relaxed structure and ground state", "method": {"name": "LAK", "program": "VASP 6.6.1", "in_general": "The crystal is relaxed with density functional theory in VASP, a plane-wave PAW code, using LAK, a meta-GGA functional, with spin. DFT starts from a learned potential's guess (PET-MAD or PET-OMat) where that lies near the starting structure, and from the starting structure too where the guess goes far. A few collinear magnetic orders are tried wherever a moment survives, and the relaxation keeps the starting symmetry unless such an order lowers it. All this is at 0 K, for perfectly ordered crystals, without zero-point energy, spin–orbit coupling, a Hubbard U or long-range dispersion forces. VASP gives the energies, forces and stresses, and our own optimiser moves the atoms and the cell, with the stress corrected for the finite cutoff."}, "values": {"volume_Å3_per_atom": 25.11, "density_g_per_cm3": 2.12, "formation_energy_eV_per_atom": 0.049, "band_gap_eV": 2.45, "least_direct_gap_eV": 2.53, "magnetic_order": "none"}, "structure": {"cell": {"a": 10.938, "c": 4.362}, "sites": [["S", "18f", 0.0427, 0.1881, 0.1004]], "relaxed_in": "LAK", "starting_structure": "a measured one from the Crystallography Open Database", "before_relaxation": {"space_group": "R-3", "cell": {"a": 10.818, "c": 4.28}, "sites": [["S", "18f", 0.0428, 0.1882, 0.1055]]}}, "measured": ["Measured at an unlisted temperature: a = 10.818 Å and c = 4.280 Å (Donohue et al., Journal of the American Chemical Society, 1961; COD 9012311). The relaxed volume is 4.2% larger. In the measured cell, the relaxed fractional coordinates put every atom within 0.03 Å of its measured place."], "notes_on_the_results": {"notes": ["Relaxed S: space group R-3, 6 atoms in the primitive cell, 25.11 Å³ per atom, 2.12 g/cm³", "Neighbours: S has 2 S at 2.06 Å (103° apart).", "The strongest bonds, judged by their lengths, form separate S₆ groups, and the shortest contact between those is S–S at 3.54 Å.", "Formation energy: 0.049 eV per atom, from orthorhombic S₈ (space group Fddd).", "Magnetism: no moments survive from a start with parallel spins.", "Band gap (LAK): 2.45 eV, indirect, from the zone-boundary point k = (0, 1, 0.5) to a point near k = (0.54, −0.48, 0.18). The least direct gap is 2.53 eV, at the zone-boundary point k = (0, 1, 0.5). Here k is in the reciprocal axes of the conventional cell."]}, "run_times": {"this_calculation": ["VASP, LAK single point (6 atoms, 54 k-points, spin-polarised, light settings): 38 s on 4 vCPUs (Intel Xeon).", "The learned potential PET-OMat, finite-difference Hessian to precondition DFT's relaxation, 2 runs (6 atoms): 9 to 11 s each on 4 vCPUs (Intel Xeon).", "VASP, LAK relaxation (6 atoms, 54 k-points, 6 steps): 2.0 min on 4 vCPUs (Intel Xeon).", "VASP, LAK relaxation (6 atoms, 135 k-points, 3 steps): 52 s on 16 vCPUs (Intel Xeon).", "VASP, LAK single point with band energies (6 atoms, 112 k-points, bands at 121 k-points): 3.0 min on 4 vCPUs (Intel Xeon).", "Together these used 38 vCPU-minutes."]}}